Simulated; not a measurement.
{"film": "amorphous In–Zn oxide (In:Zn = 5:1)", "defect": "an oxygen vacancy", "method": "Plane-wave PAW DFT in VASP 6.6.1, with the potentials In_d, Ga_d_GW, Zn, O and H, at 450 eV, in a periodic amorphous cell of about 72 metal atoms, made self-consistent at the one k-point (¼, ¼, ¼). Each run begins with a rough one in PBEsol, which in a charged cell gives a BRMIX warning, as it starts from neutral atoms. Every run is a single point at a structure that r²SCAN relaxed in our DFT code, in a cell that a learned potential had quenched. A defect's structure is a minimum from a search about one site. It needn't be the lowest there, nor its charge the stable one. The cell has one defect for about 100 O, and a uniform background cancels any charge. Its O are matched to the perfect film's by the least movement, which also names any vacant site, and a distance from the defect is from the nearest of that site and its H. r²SCAN and LAK are meta-GGAs, and HSE06 is a screened hybrid. A shift is a core electron's binding energy, as XPS sees it, less its element's mean in the perfect cell. An initial-state shift has no hole, and is that of the depth of r²SCAN's 1s level, for the metals too. A shift with the hole comes from the cost in total energy of taking an electron from one atom's O 1s, In 3d, Ga 2p or Zn 2p shell and out of the cell, while the valence electrons relax, without spin, and the atoms and the other core electrons are held. That cost less the 1s level's depth is set against its mean over eight O, or two atoms of that metal, drawn at random from the perfect cell, and the difference is added to the initial-state shift. A defect's cell is aligned with the perfect one on the levels of the half of the atoms that lie furthest from the defect. The atoms described are any hydroxyl's O, the nearest metal to any H on metal and, where electrons are trapped, the nearby metal or pair of metals whose spheres gain most s electrons in r²SCAN. Beside an H, those must also match the metals that hold the electrons in our DFT code. If that leaves no O or no metal, the most changed one is added, which is that within 4 Å whose 1s level the defect moves most, up or down. In, Ga and Zn count as bonded to O within 2.65, 2.35 and 2.5 Å, and to H within 2.45, 2.2 and 2.25, and H to O within 1.3.", "film's_making": "The film is modelled by 7 cubic, periodic and stoichiometric cells of 174 atoms, with no surface and no hydrogen of their own. A learned potential cooled each from a melt, at 30 K/ps from 1,900 to 700 K, at no pressure. Most compositions were cooled more slowly, but those like this one then tend to crystallise. 1 more of this film's cells was dropped for beginning to crystallise. r²SCAN relaxed the cells to zero pressure, though a cube keeps a shear stress of about 1 GPa, and aged them: it put a vacancy (neutral, and +2) or a proton at each O, or a hydride beside each metal atom, relaxed, undid that and relaxed again, and kept any form that was over 0.04 eV lower with no O–O or metal–metal bond. A wider search can still find lower ones. A sputtered or ALD film isn't made so, and its structure may differ.", "known_errors": "An initial-state shift can have the wrong sign beside a defect: in our first 450 or so defects, r²SCAN's hole added 0.4 to 1.0 eV at a hydroxyl, and took 0.3 to 1.0 eV from a metal with trapped electrons, 0.2 ± 0.1 from a hydride's metal and 0.1 ± 0.2 from an O beside a vacancy. Beside a charged defect that was alone, with no free carriers, the shifts would be roughly 0.2 eV higher for each positive charge and lower for each negative one, which can be 100% of them, and that isn't added. The few drawn atoms leave the zero of the shifts with a hole unsure by about 0.04 eV, or 8% of a shift of 0.5 eV. In five defects' cells, a cutoff of 600 eV or four k-points moved r²SCAN's shifts by at most 0.01 eV, or 2% of their mean size. Between gases, such shifts were within about 5% of those of PySCF with all electrons, though each metal had only two or three gases. No larger cell was tried, and no second code has repeated a film.", "lab_check": "Against hydroxyls' measured O 1s shifts in eight crystalline hydroxides and oxyhydroxides, r²SCAN's were 14% (0.16 eV) off on average, mostly too small, which passes our bar of 25%. LAK's and HSE06's were 12% off. In amorphous InGaZnO₄, ZnGa₂O₄ and ZnAl₂O₄, seven separations of O 1s from a metal's line, less the same in that metal's own oxide, were 92% (0.23 eV) off in r²SCAN, which misses that bar, though the sources themselves scatter by 0.1 to 0.3 eV. The shifts of metal–metal bonds in GaSe and InSe had the right sign and were 33% too small, but are too few for a test. No shift at a vacancy or a hydride was checked.", "series": "XPS shifts: oxygen vacancies in amorphous In–Zn oxide (In:Zn = 5:1)", "cell": {"name": "cell 1, site 140", "atoms_with_no_defect": "In60 Zn12 O102", "side_Å": 13.3, "film's_density_g/cm³": 6.63}, "charge": "+2", "metals_about_the_vacant_site_in_the_perfect_film": "In3Zn", "atoms_within_4_Å_of_the_defect_or_described_below,_by_their_numbers_in_this_cell,_xyz_in_Å": "the vacant site: 0.00 0.00 0.00; Zn 67: 1.72 0.71 1.73; O 142: 1.59 0.49 -2.00; In 29: 0.68 -1.43 -2.08; In 37: -1.68 -1.99 0.72; O 98: -2.44 1.07 -0.54; In 55: 1.24 2.25 -0.92; O 104: -0.17 1.71 2.13; O 159: 2.51 -0.93 0.78; O 93: -0.07 -2.75 -0.55; In 13: -2.14 1.61 1.39; O 157: 0.06 -2.20 2.11; O 83: -2.27 -0.39 2.08; O 121: 2.75 1.66 0.33; In 0: 1.63 -2.86 0.80; O 134: -0.30 3.45 -0.39; O 127: -0.70 1.72 -3.07; O 152: -2.93 -1.95 -0.88; In 11: 3.50 -0.16 -0.96; In 54: -0.77 -0.14 3.56; O 163: -0.90 -1.58 -3.23; O 136: 2.63 -1.99 -1.78; O 168: 1.43 0.01 3.52; In 43: -2.07 2.88 -1.51", "atoms": [{"line": "O 1s of atom 142", "is": "the most changed O within 4 Å", "neighbours_(and_how_many_O_each_metal_has)": "In at 2.09 Å (4 O), In at 2.13 Å (4 O), In at 2.26 Å (6 O), In at 2.34 Å (6 O)", "from_the_defect_Å": 2.61, "in_the_perfect_film": "In at 2.12 Å (6 O), In at 2.15 Å (5 O), In at 2.16 Å (6 O), In at 2.22 Å (6 O)", "moved_from_there_Å": 0.31, "initial-state_shift_in_r²SCAN_eV": 0.88, "of_which_the_change_from_the_perfect_film_eV": 0.67, "shift_with_the_hole_eV": {"r²SCAN": 0.79, "LAK": 0.82, "HSE06": 0.84}}, {"line": "Zn 2p of atom 67", "is": "the most changed metal within 4 Å", "neighbours": "O at 1.95, 1.98, 2.06 and 2.17 Å; nearest metal Zn at 2.72 Å", "from_the_defect_Å": 2.54, "in_the_perfect_film": "O at 1.98, 2.05, 2.05, 2.07 and 2.35 Å; nearest metal In at 2.92 Å", "moved_from_there_Å": 0.51, "initial-state_shift_in_r²SCAN_eV": 1.0, "of_which_the_change_from_the_perfect_film_eV": 0.87, "shift_with_the_hole_eV": {"r²SCAN": 0.91, "LAK": 0.97, "HSE06": 0.93}}], "other_atoms_within_4_Å": {"columns": "the atom (and its neighbours), its distance from the defect in Å, its initial-state shift in r²SCAN, and the change in that from the perfect film, in eV", "rows": ["In 29 (4 O, was 5 O) 2.61 0.97 0.72", "In 37 (5 O, was 6 O) 2.70 0.37 0.36", "O 98 (In3) 2.72 0.34 0.41", "In 55 (4 O, was 6 O) 2.73 0.77 0.42", "O 104 (In3Zn) 2.74 0.86 0.49", "O 159 (In3Zn) 2.79 0.53 0.42", "O 93 (In4) 2.80 1.19 0.58", "In 13 (4 O) 3.02 0.49 0.34", "O 157 (In5, was In4) 3.05 0.26 0.37", "O 83 (In4) 3.11 0.94 0.25", "O 121 (In3Zn) 3.22 0.78 0.65", "In 0 (5 O) 3.39 0.41 0.14", "O 134 (In3) 3.49 0.53 0.18", "O 127 (In4, was In5) 3.59 0.03 0.02", "O 152 (In3) 3.63 -0.30 0.21", "In 11 (6 O) 3.63 0.56 0.28", "In 54 (6 O, was 5 O) 3.64 0.20 0.18", "O 163 (In3) 3.71 0.39 0.23", "O 136 (In3, was In4) 3.75 0.41 0.20", "O 168 (In2Zn2) 3.80 0.45 0.12", "In 43 (6 O) 3.85 0.01 0.14"]}, "initial-state_shifts_in_r²SCAN_of_the_cell's_101_O": {"mean_change_from_the_perfect_film_of_the_14_within_4_Å_eV": 0.34, "greatest_eV": {"here": 1.19, "at_the_same_sites_in_the_perfect_film": 0.69}, "number_over_+0.8_eV": {"here": 4, "at_the_same_sites_in_the_perfect_film": 0}}, "rough_addition_to_the_shifts_beside_the_defect_if_it_were_alone,_with_no_background_or_free_carriers,_as_a_point_charge_in_the_film's_calculated_static_permittivity_eV": 0.33, "mean_seconds_for_one_hole_on_16_vCPUs,_with_the_last_two_starting_from_r²SCAN's_orbitals": {"the start in PBEsol": 170, "r²SCAN": 252, "LAK": 372, "HSE06": 2064}, "run_times": ["r²SCAN ground state, with core levels and field gradients, in VASP, 2 runs (173 to 174 atoms): 415 to 740 s each on 16 vCPUs (AMD EPYC, Intel Xeon).", "single points with a core hole in r²SCAN, then LAK, then HSE06, in VASP, 2 runs (173 atoms): 2,694 to 3,030 s each on 16 vCPUs (AMD EPYC).", "LAK ground state, with core levels and field gradients, in VASP (173 atoms): 956 s on 16 vCPUs (AMD EPYC).", "HSE06 ground state, with core levels and field gradients, in VASP (173 atoms): 3,849 s on 16 vCPUs (AMD EPYC)."]}